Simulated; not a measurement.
{"formula": "NiPt5Cu4", "space_group": "P4/mmm", "property": "magnetic moments under pressure", "method": {"name": "r²SCAN, from cells of slightly less and more volume with the shape and atoms relaxed, at 0 K", "program": "dft", "known_error": "In our tests of r²SCAN on three strongly magnetic metals, the net moment's fall with pressure was within 12% of the measured one in two of them, but three times too small in YFe₂, and in 29 crystals whose d ln m/d ln V was 1 or more, another meta-GGA found no magnetic order in half, and typically differed by a factor of two in the rest."}, "notes": ["The values leave out spin–orbit coupling.", "The remaining notes are on the crystal's structure and ground state.", "r²SCAN can give a metal moments that are too large, or that the real one lacks, and can choose the wrong order."], "structure": {"cell": {"a": 2.744, "c": 17.811}, "sites": [["Ni", "1a", 0, 0, 0], ["Pt", "1d", 0.5, 0.5, 0.5], ["Pt", "2h", 0.5, 0.5, 0.0971], ["Pt", "2h", 0.5, 0.5, 0.2991], ["Cu", "2g", 0, 0, 0.1989], ["Cu", "2g", 0, 0, 0.3996]], "relaxed_in": "r²SCAN", "starting_structure": "a calculated one from the Alexandria database"}, "values": {"log_moment_slope_with_log_volume": 0.19, "hydrostatic_bulk_modulus_GPa": 216}, "ground_state": {"method": "r²SCAN", "program": "dft", "energy_above_hull_meV_per_atom": 19, "magnetic_order": "ferromagnetic"}, "notes_on_the_results": {"notes": ["With 2% less and more volume (steps of 0.02 in ln V), and the shape and atoms relaxed, in the same magnetic order, the pressure changes by +4.55 and −4.10 GPa, which is a bulk modulus of 216 GPa. Each 1% of volume changes a by 0.25% and c by 0.50%.", "The integral of the spin density's size, which is 0.21 μB per atom, changes by −0.41% when squeezed and by +0.33% when stretched, so d ln m/d ln V is 0.19. The net moment changes by −0.002 and +0.001 μB per formula unit."]}, "run_times": {"this_property": ["r²SCAN relaxation in a fixed cell, 7 runs (10 atoms, 676 k-points, spin-polarised): from 15 s (1 step) to 42 s (3 steps) on 16 vCPUs, summing to 3.7 min."]}}